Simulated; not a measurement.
{"formula": "CoRh2S4", "space_group": "Fd-3m", "property": "lattice thermal conductivity", "of": {"temperature_K": 600}, "method": {"name": "the phonons' Boltzmann equation with three-phonon, four-phonon and isotope scattering but none by spins, and wave-like tunnelling between branches, on forces from r²SCAN", "program": "The DFT code, phono3py 4.13 and FourPhonon 1.3, with our own scripts for the force constants", "known_error": "In our test of r²SCAN near 300 K on 44 crystals that are bonded in three dimensions, it lay typically 13% above single crystals' measured values and 50% above polycrystals', and one in ten was off by a factor of 2. None of those was a metal or a magnet, or held hydrogen."}, "notes": ["The crystal is taken as perfectly ordered, and any mixing of its elements on one kind of site, as in a solid solution, would usually lower the conductivity, and greatly if their masses differ widely.", "The conductivity is a mean over directions, for the perfect lattice as it is at 0 K, whether or not that survives to this temperature.", "The force constants were fitted to the forces in 44 randomly displaced supercells, with Born charges found by perturbation theory with PBEsol+U, on the crystal as relaxed in that, with a U of 3.32 eV on Co.", "The forces are those of the antiferromagnetic state that was calculated, at 0 K. Heat that the spins carry is left out, and so is their scattering of phonons. That scattering would lower the lattice's part, above all where the spins are disordered. In our test at 300 K, MnF₂, MnO and MnTe, and NiO and Fe₂O₃ with a U, came out at 0.7 to 1.4 times their measured conductivities, but Cr₂O₃ at 3.4 times.", "The strongest bonds set the cubic forces' share, which says little of a loosely held atom.", "The carriers' medians are weighted by the heat that each mode carries, and that of the free path needn't be the product of the other two. These medians follow whichever modes still carry the heat, so more scattering can raise them.", "Branches are counted from the lowest at each wavevector.", "The phonons' mesh has 729 wavevectors, and a listed mode's share of the heat is that of all its equivalent wavevectors together. The modes nearest Γ also stand for the longer waves that the mesh misses, so their shares, and those of the lowest frequencies, depend on the mesh.", "Tunnelling between branches is in the conductivity, and is left out of the shares of the heat and of the medians.", "The grains' walls are taken to scatter every phonon.", "The heat capacity and the diffusivity too are the vibrations' alone.", "Wavevectors q are in the reciprocal axes of the conventional cell.", "The remaining notes are on the crystal's structure and ground state.", "r²SCAN's large moments can open a gap in a chalcogenide or pnictide of Fe, Co or Ni that is really a metal, as FeSe is, though a real gap may also be over twice as wide.", "r²SCAN can choose the wrong magnetic order, or give one to a crystal that really has none."], "structure": {"origin_choice": 2, "cell": {"a": 9.822}, "sites": [["Co", "8a", 0.125, 0.125, 0.125], ["Rh", "16d", 0.5, 0.5, 0.5], ["S", "32e", 0.2589, 0.2589, 0.2589]], "relaxed_in": "r²SCAN", "starting_structure": "a calculated one from the Materials Project"}, "values": {"conductivity_W_per_m_K": 13, "isotopically_pure_conductivity_W_per_m_K": 13, "conductivity_in_100_nm_grains_W_per_m_K": 6.8, "frequency_below_which_heat_is_carried_in_100_nm_grains_cm-1": {"50%": 83, "90%": 136}, "percent_of_heat_by_the_lowest_three_branches_in_100_nm_grains": 80, "lattice_thermal_diffusivity_mm2_per_s": 5.5, "isochoric_heat_capacity_MJ_per_m3_K": 2.37, "heat_carriers": {"median_free_path_nm": 72, "median_speed_km_per_s": 3.1, "median_lifetime_ps": 22, "percent_of_heat_capacity_that_carries_half_the_heat": 1.2}, "frequency_below_which_heat_is_carried_cm-1": {"50%": 68, "90%": 115}, "percent_of_heat_by_frequency_cm-1": {"0 to 40": 32, "40 to 60": 11, "60 to 80": 20, "80 to 100": 17, "100 to 120": 11, "120 to 140": 3, "over 140": 5}, "percent_of_heat_by_branch": {"1": 32, "2": 34, "3": 22, "4": 3, "5": 2, "6": 1, "7 to 42": 5}, "modes_that_carry_the_most_heat": [{"branch": 2, "at": "q = (1/9, 1/9, 1/9)", "equivalent_wavevectors": 8, "frequency_cm-1": 20, "speed_km_per_s": 3.0, "lifetime_ps": 240, "percent_of_heat": 6.1}, {"branch": 1, "at": "q = (1/9, 1/9, 1/9)", "equivalent_wavevectors": 8, "frequency_cm-1": 20, "speed_km_per_s": 3.0, "lifetime_ps": 240, "percent_of_heat": 6.1}, {"branch": 3, "at": "q = (1/9, 1/9, 1/9)", "equivalent_wavevectors": 8, "frequency_cm-1": 36, "speed_km_per_s": 5.5, "lifetime_ps": 47, "percent_of_heat": 3.9}, {"branch": 3, "at": "q = (1/3, 1/9, 1/9)", "equivalent_wavevectors": 24, "frequency_cm-1": 68, "speed_km_per_s": 5.2, "lifetime_ps": 22, "percent_of_heat": 3.4}, {"branch": 1, "at": "q = (2/9, 2/9, 0)", "equivalent_wavevectors": 12, "frequency_cm-1": 33, "speed_km_per_s": 3.1, "lifetime_ps": 110, "percent_of_heat": 3.4}, {"branch": 2, "at": "q = (1/3, 1/9, 1/9)", "equivalent_wavevectors": 24, "frequency_cm-1": 39, "speed_km_per_s": 3.2, "lifetime_ps": 48, "percent_of_heat": 2.8}, {"branch": 1, "at": "q = (1/3, 1/9, 1/9)", "equivalent_wavevectors": 24, "frequency_cm-1": 39, "speed_km_per_s": 3.0, "lifetime_ps": 49, "percent_of_heat": 2.5}, {"branch": 2, "at": "q = (5/9, 1/3, 1/9)", "equivalent_wavevectors": 48, "frequency_cm-1": 70, "speed_km_per_s": 3.2, "lifetime_ps": 24, "percent_of_heat": 2.4}], "heat_capacity_weighted_anharmonic_linewidth_percent_of_frequency": 1.3, "cubic_forces_at_classical_thermal_displacements_percent_of_harmonic": 22, "four_phonon_percent_of_heat_carrying_phonons_scattering": 8, "tunnelling_percent_of_conductivity": 2}, "ground_state": {"method": "r²SCAN", "program": "dft", "energy_above_hull_meV_per_atom": 0, "magnetic_order": "antiferromagnetic"}, "notes_on_the_results": {"notes": ["The conductivity would be 8% higher without four-phonon scattering, and unchanged in the relaxation-time approximation.", "Our own correction for the longest sound waves, which phono3py's mesh samples poorly, gives 11% of the conductivity.", "Tunnelling isn't calculated again for the mean values without four-phonon scattering, with one isotope of each element and in grains, but is held at 0.28 W/(m K).", "By the fitted force constants, the lowest optical mode at Γ is 135 cm⁻¹, with 79% of its kinetic energy on Rh and 21% on S; and the lowest mode of the waves that double the cell, at L, is 77 cm⁻¹, moving the atoms mostly across the wavevector, with 58% of its kinetic energy on Rh and 33% on S.", "A separate calculation of its harmonic spectrum, by frozen waves, found no imaginary mode at its own wavevectors."]}, "run_times": {"this_property": ["Drawing of randomly displaced supercells: 2 s on 4 vCPUs (Intel Xeon).", "r²SCAN single point, 48 runs (spin-polarised): from 16 s (42 atoms, 9 k-points) to 99 s (70 atoms, 16 k-points) on 16 vCPUs (AMD EPYC), summing to 36 min.", "PBEsol+U single point, 5 runs (14 atoms, spin-polarised): from 11 s (3×3×3 k-mesh, light settings) to 30 s (6×6×6 k-mesh) on 4 vCPUs (AMD EPYC), summing to 83 s.", "PBEsol+U search for the lowest filling of the orbitals, 2 runs (14 atoms, 16 k-points, spin-polarised, light settings): 8 to 14 s each on 4 vCPUs (AMD EPYC).", "PBEsol+U relaxation (14 atoms, 5×5×5 k-mesh, spin-polarised, 5 steps): 39 s on 4 vCPUs (AMD EPYC).", "PBEsol+U single point with band energies, 2 runs (14 atoms, 6×6×6 k-mesh, spin-polarised): 35 s (bands at 13 k-points) and 52 s (bands at 30 k-points) on 4 vCPUs (AMD EPYC).", "PBEsol+U DFPT permittivity and Born charges with their ground state (14 atoms, 6×6×6 k-mesh, 10×10×10 k-mesh for the field's response in a reduced basis, spin-polarised): 4.0 min on 16 vCPUs (AMD EPYC).", "phono3py and FourPhonon, phonon Boltzmann transport with three-phonon scattering and randomly sampled four-phonon processes, after a fit of force constants to given forces (14 atoms, 729 three-phonon q-points): 91 s on 16 vCPUs (AMD EPYC).", "Together these used 11 vCPU-hours."]}}